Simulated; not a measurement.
{"formula": "CsAg2TaS4", "space_group": "Ama2", "property": "band gap", "method": {"name": "HSE06, without phonons or spin–orbit coupling, but for the values that name the coupling", "program": "dft", "known_error": "In our tests on nine compounds of Cu with an early transition metal, HSE06 was usually too wide, by 0.3 eV on average, and in two such oxides of Ag it was within 0.25."}, "notes": ["HSE06's band edges were sought on its k-mesh, at points where the ground state's bands lie at or near their edges, and where its own levels pointed to a narrower gap. So a place that symmetry doesn't fix is usually taken from those bands, and is only rough.", "The change that spin–orbit coupling makes to the gap is from HSE06 made self-consistent with it.", "Coordinates of k are in the reciprocal axes of the conventional cell."], "structure": {"cell": {"a": 7.829, "b": 19.277, "c": 5.968}, "sites": [["Cs", "4b", 0.25, 0.1771, 0], ["Ag", "4a", 0, 0, 0.3146], ["Ag", "4b", 0.25, 0.3863, 0.2527], ["Ta", "4b", 0.25, 0.3843, 0.752], ["S", "4b", 0.25, 0.2883, 0.5319], ["S", "4b", 0.25, 0.4848, 0.5348], ["S", "8c", 0.0073, 0.3797, 0.9726]], "relaxed_in": "r²SCAN+rVV10", "starting_structure": "a guess, made by putting other elements into another crystal's structure, and relaxing or resizing it with learned potentials"}, "values": {"band_gap_eV": 3.14, "gap_type": "indirect", "valence_top_at": "near k = (0.2, 0.5, 0.5)", "conduction_bottom_at": "zone-boundary point k = (0, 1, 0)", "least_direct_gap_eV": 3.19, "least_direct_gap_at": "near k = (0, 0, 0.46)", "band_gap_with_spin_orbit_eV": 3.07, "least_direct_gap_with_spin_orbit_eV": 3.16}, "ground_state": {"method": "r²SCAN+rVV10", "program": "dft", "energy_above_hull_meV_per_atom": 0, "band_gap_eV": 2.48, "band_gap_with_spin_orbit_eV": 2.4, "magnetic_order": "none"}, "run_times": {"this_property": ["HSE06 single point with band energies, 2 runs (16 atoms): 35 s (15 k-points, bands at 4 k-points) and 50 s (36 k-points, bands at 6 k-points) on 16 vCPUs (Intel Xeon).", "HSE06+SOC single point with band energies (16 atoms, 15 k-points, bands at 4 k-points): 3.8 min on 32 vCPUs (Intel Xeon).", "Together these used 2.4 vCPU-hours."]}}